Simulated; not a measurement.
{"formula": "RbWAsO6", "space_group": "P312", "property": "relaxed structure and formation energy", "method": {"name": "r²SCAN", "program": "dft", "known_error": "On oxides and halides in our tests, it missed measured formation enthalpies by 0.07 eV per atom and volumes by 1% on average. Its competing phases and elements may have used any of our builds. Put on one zero, their energies agreed within 0.13 meV per atom in nine of ten, but about one magnetic run in fifty ended in another state."}, "notes": ["A learned potential took the relaxation's first steps, and DFT finished it. No distortion of lower symmetry was looked for, except any that an order of spins or orbitals brings, so the crystal may be unstable against one.", "The values with spin–orbit coupling rest on a further run, with no atom moved. All the others leave it out.", "The hull is built from a list of measured and predicted phases of these elements, in the same method. Most of those were relaxed by a learned potential and then loosely by DFT, which in a few left the potential's cell as it was.", "In our tests the cohesive energies of 22 transition metals missed by 0.4 eV per atom on average, and a compound carries its elements' errors in proportion.", "The formation energy is relative to bcc Rb, bcc W, black As (not its usual form) and O₂ molecules.", "Our list of phases has no other structure of this formula, so none was compared.", "The gap in r²SCAN is typically 20 to 30% too narrow, by our tests."], "values": {"formation_energy_eV_per_atom": -1.889, "energy_above_hull_meV_per_atom": 85, "cohesive_energy_eV_per_atom": 5.07, "band_gap_eV": 2.36, "gap_is_direct": true, "least_direct_gap_eV": 2.36, "density_g_per_cm3": 5.21, "volume_Å3_per_atom": 15.59, "magnetic_order": "none", "formation_energy_with_spin_orbit_eV_per_atom": -1.883, "band_gap_with_spin_orbit_eV": 2.31, "least_direct_gap_with_spin_orbit_eV": 2.33, "dimensions_of_bonding": 3, "is_polar": false, "nearest_neighbours_Å": {"As–O": 1.84, "W–O": 1.92, "Rb–O": 2.9}, "neighbours": {"Rb": "6 O at 2.90 Å [6 more O at 3.73 Å]", "W": "6 O at 1.92 Å [WO₆ octahedron, angles 76 to 101°]", "As": "6 O at 1.84 Å [AsO₆ octahedron, angles 80 to 101°]", "O": "1 As at 1.84 Å, 1 W at 1.92 Å (As–O–W 102°) and 1 Rb at 2.90 Å"}, "lowest_mixture_of_other_formulas": [{"formula": "Rb2WAs2O9", "space_group": "P-1", "share_of_atoms": 0.518, "formation_energy_eV_per_atom": -1.872, "structure_is_by_analogy": true}, {"formula": "RbW2O5(AsO4)", "space_group": "P2_12_12_1", "share_of_atoms": 0.481, "formation_energy_eV_per_atom": -2.084, "structure_is_by_analogy": true}], "energy_above_that_mixture_meV_per_atom": 85}, "structure": {"cell": {"a": 5.064, "c": 6.316}, "sites": [["Rb", "1a", 0, 0, 0], ["W", "1d", "1/3", "2/3", 0.5], ["As", "1f", "2/3", "1/3", 0.5], ["O", "6l", 0.3986, 0.0117, 0.3329]], "relaxed_in": "r²SCAN", "before_relaxation": {"source": "a calculated one from the Alexandria database", "space_group": "P312", "cell": {"a": 5.156, "c": 6.396}, "sites": [["Rb", "1a", 0, 0, 0], ["W", "1d", "1/3", "2/3", 0.5], ["As", "1f", "2/3", "1/3", 0.5], ["O", "6l", 0.3981, 0.0118, 0.3316]]}}, "notes_on_the_results": {"notes": ["Through its 6 O, W shares edges with 3 As. Through its 6 O, As shares edges with 3 W. That count leaves out Rb.", "No moments survive from a start with parallel spins.", "The band gap is direct, at Γ."]}, "run_times": {"relaxation_and_ground_state": ["The learned potential PET-MAD, first guess at the structure, which DFT may not use (9 atoms): 12 s on 4 vCPUs (AMD EPYC).", "r²SCAN single point, 3 runs (9 atoms): from 10 s (4×4×4 k-mesh) to 13 s (81 k-points, spin-polarised) on 4 vCPUs (Intel Xeon), summing to 35 s.", "r²SCAN relaxation (9 atoms, 81 k-points, 5 steps): 19 s on 4 vCPUs (Intel Xeon).", "r²SCAN single point with band energies, 2 runs (9 atoms, 81 k-points): 15 s (bands at 67 k-points) and 16 s (bands at 34 k-points) on 4 vCPUs (Intel Xeon).", "r²SCAN+SOC single point with band energies (9 atoms, 4×4×4 k-mesh, bands at 8 k-points): 24 s on 4 vCPUs (Intel Xeon).", "Together these used 8.1 vCPU-minutes."]}}